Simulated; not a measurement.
{"formula": "La3BiO6", "space_group": "R-3", "property": "point defect", "of": {"defect": "La vacancy"}, "method": {"name": "r²SCAN supercell at one k-point, searched from several starting structures in PBEsol, corrected for its size, and set against HSE06's band edges", "program": "VASP 6.6.1, with our DFT code for the band edges and the permittivity, and pydefect 0.10.1 for the correction", "known_error": "This sort of defect wasn't checked systematically, but donors' levels deeper than 0.1 eV were 0.4 eV from measured ones on average, and anion vacancies' 0.6 eV, and localised holes were up to 0.8 eV too deep; formation energies were 0.5 eV off for Schottky and Frenkel pairs, nearly all in halides, and a like calculation of neutral oxygen vacancies was 0.8 eV off."}, "notes": ["Charges from +1 to −3 were calculated, in a supercell of 60 atoms whose images lie 10.3 Å apart. There, at one mean-value k-point, away from Γ, VASP relaxed 44 defect structures with PBEsol, and then, with r²SCAN, the best at each charge that the defect held. A relaxation stops, often at its first step in the second functional, once it is predicted to gain under 4 meV more in the first or 8 meV in the second, and that gain is counted. One that runs out of steps may have up to 50 meV left. The size correction (after Kumagai and Oba) uses a static permittivity taken as 25 to over 200 by axis. In our DFT code's perturbation theory with r²SCAN a polar vibration is too near zero in frequency to fix the permittivity, and that vibration is taken as real and very soft.", "At a charge of −1 or above, the vacancy's holes can bond the anions around it in many ways. So further starting structures brought those anions together, or moved one towards the empty site. The most promising new structures, if any, were also relaxed in r²SCAN, and count where it finds them clearly lower. A still lower one isn't ruled out. Much of the conduction-band bottom lies on La, whose 4f levels r²SCAN misplaces, so the defect's levels are less sure than usual.", "In such a compound of Bi, HSE06's gap may be too wide as well as too narrow, and the levels' depths err with it. The edges' error also passes into the formation energies of charged states, and of those with a shallow or localised carrier.", "The remaining notes are on the crystal's structure and ground state.", "With spin–orbit coupling a gap in r²SCAN is usually too narrow, so it needn't be nearer the real one than the gap without."], "caution": "Some of these results are doubtful; see the notes after them.", "structure": {"cell": {"a": 10.253, "c": 11.95}, "sites": [["La", "18f", 0.0389, 0.2656, 0.2087], ["Bi", "3a", 0, 0, 0], ["Bi", "3b", 0, 0, 0.5], ["O", "18f", 0.028, 0.1879, 0.8713], ["O", "18f", 0.0287, 0.2192, 0.4045]], "relaxed_in": "r²SCAN", "starting_structure": "a calculated one from the Alexandria database"}, "values": {"host_band_gap_eV": 3.87, "stable_charges": [-1, -2, -3], "further_charges_may_be_stable": true, "transition_levels": [{"charges": "-1/-2", "above_valence_band_eV": null, "below_conduction_band_eV": null}, {"charges": "-2/-3", "above_valence_band_eV": 1.14, "below_conduction_band_eV": 2.74, "kind": "hole localised at the defect"}], "formation_energy_with_fermi_level_at_valence_band_top_eV": {"-1": null, "-2": 3.02, "-3": 4.16}, "formation_energy_with_fermi_level_in_mid_gap_eV": -1.65, "growth_for_these_energies": {"favours_the_defect": "most", "chemical_potentials_from_elements_at_0_K_eV": {"La": -7.53}, "in_equilibrium_with": ["the phases into which the crystal would decompose, in its place", "solid La₂O₃ from the Materials Project", "solid La₃Bi₅O₁₂ (structure by analogy)", "solid La₃BiO₇ from Alexandria"]}, "opposite_growth": {"chemical_potentials_from_elements_at_0_K_eV": {"La": -5.72}, "in_equilibrium_with": ["the phases into which the crystal would decompose, in its place", "elemental Bi", "solid La₂O₃ from the Materials Project", "solid La₃Bi₅O₁₂ (structure by analogy)"], "adds_to_formation_energy_eV": 1.81}, "unpaired_electrons": {"-2": 1, "-3": 0}}, "ground_state": {"method": "r²SCAN", "program": "our DFT code", "energy_above_hull_meV_per_atom": 56, "magnetic_order": "none"}, "notes_on_the_results": {"notes": ["Aligned by the mean electrostatic potential, HSE06's valence-band top lies 0.40 eV below r²SCAN's, and its conduction-band bottom 0.34 eV above r²SCAN's, whose gap is 3.13 eV with the supercell's settings. These values leave out spin–orbit coupling, which narrows the ground state's gap by 0.32 eV. Unless it is said below, a deep level stays put while those edges move, so its depth changes by that edge's shift.", "The level (−1/−2) isn't given: a further hole may well be held like the one before it, but this method can't show how deeply. At the level (−2/−3) the hole is localised on and around one Bi (one with 6 O neighbours). Its energy is taken from the orbital that it empties, in the distorted cell with that orbital filled, since r²SCAN would spread it out, and moves with the valence-band top from r²SCAN to HSE06. In our tests holes that spread this far over their neighbours came out 0.2 to 0.3 eV too deep in a cell of the usual size. It isn't known whether the defect can turn positive.", "At a charge of −3, its 6 nearest O (at first 2.38 to 2.51 Å away) move by 0.2 to 0.5 Å outwards. At a charge of −2 the defect has the localised hole. 26% of its orbital is on one Bi, with 59% in all on six O nearby. The Bi's 6 bonds to O, of 2.23 to 2.51 Å, shorten by between 0.05 and 0.21 Å.", "These energies put the crystal 56 meV per atom above its competing phases of other formulas, so it is taken as level with them, which narrows the chemical potentials' range or fixes them.", "The following capture's numbers are only for information, and aren't settled, since the carrier is loosely trapped, and in GaN such a one's emission came out 0.8 eV too low. At a charge of −2 the defect can capture an electron from the conduction-band bottom, which frees 2.74 eV. The atoms then move, by 2.5 amu^½ Å in mass-weighted distance, and give 0.88 eV to phonons, so the emission peaks at 1.86 eV. Of that relaxation, 0.21 eV is the correction for the cell's size, mostly for the ions' polarisation beyond it. The motion and its forces are only those within the cell. By the forces that set off that motion, the phonons' mean energy is 64 meV, and so the Huang–Rhys factor is 14. That makes the band 0.56 eV wide at half its height in the cold, and 0.61 eV at 300 K. The two states' parabolas cross 0.99 eV up, which is the classical barrier to capture without light. Any error in HSE06's gap passes into these energies.", "These further numbers aren't settled. States at a charge of +1, 0 and −1 aren't counted, since this method can't put a further, loosely held hole on the same footing as the trapped first one. If they are counted, then by r²SCAN's own states, at +1, 0, −1, −2 and −3, without the trapped one, the metastable (0/−1) lies 0.68 eV above the valence-band top, (+1/−3) lies 0.89 eV above the valence-band top and the metastable (−1/−2) lies 1.12 eV above the valence-band top.", "Whether the perfect crystal traps a hole as deeply isn't known. Whether a charge more positive than −1 is stable isn't known, since that turns on an energy that this method can't give.", "These numbers aren't settled, and are only for information. With the Fermi level at the valence-band top, the formation energy came out at 3.01 eV or less at a charge of 0 and 3.01 eV or less at −1. A bound isn't a run's energy, but that of the next charge with a weakly bound carrier added.", "O₂ is taken as no richer than at 1000 K and 1 bar, and all else is at 0 K. With the Fermi level less than 2.48 eV below the conduction-band bottom its energy is below zero, so it would form until it had pushed the Fermi level back. No growth is in equilibrium with so unstable a crystal. Its own atoms' chemical potentials are on average 0.06 eV higher than those that are used, and one element's may be many times that, which would shift the formation energies, but not the levels.", "The remaining notes are on the crystal's structure and ground state.", "Without spin–orbit coupling, a wide gap in r²SCAN of an oxide of Bi is typically within about 10% of the measured edge of absorption."]}, "run_times": {"this_property": ["Our DFT code, r²SCAN single point (20 atoms, 32 k-points): 10 s on 4 vCPUs (AMD EPYC 9R45).", "Our DFT code, HSE06 single point with band energies (20 atoms, 3×3×3 k-mesh, bands at 2 k-points): 90 s on 16 vCPUs (AMD EPYC).", "Our DFT code, r²SCAN single point with band energies (20 atoms, 54 k-points, bands at 4 k-points): 14 s on 4 vCPUs (AMD EPYC).", "Our DFT code, r²SCAN DFPT Γ-point phonons, permittivity and Born charges with their ground state (20 atoms, 32 k-points, further k-points of its own for the field's response): 5.0 min on 4 vCPUs (Intel Xeon Platinum 8488C).", "Our DFT code, r²SCAN DFPT Γ-point phonons with their ground state (20 atoms, 108 k-points): 5 s on one H100 GPU.", "pydefect, finite-size charge corrections, 51 runs: 2 to 8 s each on 4 vCPUs, summing to 2.8 min.", "Its runs, timed or not, include those on the perfect crystal, and any on an element, but not those behind its hull of competing phases."]}}